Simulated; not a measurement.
{"formula": "La2Ni2In", "space_group": "P4/mbm", "property": "core-level shift in X-ray photoemission", "of": {"line": "Ni 2p", "reference": "NiAl, in space group 221"}, "method": {"name": "r²SCAN without spin–orbit coupling, with a core electron lifted to the Fermi level on one atom in a supercell of 40 atoms, and the valence electrons relaxed (ΔSCF). Our own script subtracts the reference crystal's result", "program": "VASP 6.6.1", "known_error": "In our tests on 43 lines of metals it missed the measured shifts by 0.3 eV on average, and Pd's and Pt's in intermetallics were about 0.6 too high."}, "notes": ["A positive shift is a higher binding energy than the reference's. The initial-state part is from the level's depth in the ground state, and the screening part is positive where the hole is screened less well than in the reference. Satellites, vibrations and surfaces are left out.", "The level's depth is from the crystal's own cell, and the screening part from two runs of the supercell with the same settings, with the hole and without. There the hole's atom is a species of its own, and the others may have softer PAW files.", "The reference was calculated at its measured structure.", "The remaining notes are on the crystal's structure and ground state.", "A real form can lie above another if it is made at high pressure or temperature. DFT can also misrank two forms, as r²SCAN puts rutile above anatase, and hcp Co above bcc."], "values": {"binding_energy_from_the_fermi_level_eV": 852.14, "binding_energy_shift_eV": -0.66, "initial_state_part_eV": -0.56, "screening_part_eV": -0.1, "counted_from": "the Fermi level", "reference_counted_from": "the Fermi level"}, "structure": {"cell": {"a": 7.615, "c": 3.889}, "sites": [["La", "4g", 0.178, 0.678, 0], ["Ni", "4h", 0.3835, 0.8835, 0.5], ["In", "2b", 0, 0, 0.5]], "relaxed_in": "r²SCAN", "starting_structure": "a calculated one from the Materials Project"}, "ground_state": {"method": "r²SCAN", "program": "our DFT code", "energy_above_hull_meV_per_atom": 16, "magnetic_order": "none"}, "notes_on_the_results": {"notes": ["The remaining notes are on the crystal's structure and ground state.", "The crystal lies 16 meV per atom above another structure of this formula, one built by analogy with a form of Sm₂Ni₂In, in space group Cmmm."]}, "run_times": {"this_property": ["VASP, r²SCAN ground state with its core levels, 2 runs: 33 s (2 atoms, 8,788 k-points) and 18 min (10 atoms, 400 k-points) on 16 vCPUs.", "VASP, r²SCAN ΔSCF core-level binding energy from a ground state and a core-hole run, 2 runs: 3.7 min (32 atoms, 4×4×4 k-mesh) and 17 min (40 atoms, 3×3×3 k-mesh) on 16 vCPUs (AMD EPYC).", "Together these used 10 vCPU-hours.", "Its runs, timed or not, include those on its reference."]}}